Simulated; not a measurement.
{"material": "amorphous W₃₅Ni₂₅P₂₅B₁₅", "nominal_atomic_percent": {"B": 15.0, "Ni": 25.0, "P": 25.0, "W": 35.0}, "how_its_cells_were_made": "The learned potential PET-MAD-S 1.6 cooled 6 melts of about 100 atoms (starting temperature 4100 to 4400 K) at 110 to 120 K/ps, with its pressure corrected to DFT's, to 45% of their starting temperature, and then to 300 K in a few ps. VASP, in r²SCAN at one k-point, without spin, then relaxed each glass's atoms and volume at 0 K. So fast a quench leaves more disorder than a real glass has, and the composition may really crystallise or unmix.", "cell": "Number 2 of 6. One cell's values scatter about the glass's.", "atoms_in_the_cell": {"B": 15, "Ni": 25, "P": 25, "W": 35}, "structure": {"method": "A learned potential's quench, relaxed in r²SCAN by VASP.", "cubic_cell_side_angstrom": 10.763, "positions_angstrom": {"B": [[9.28, 1.85, 7.02], [4.84, 1.64, 6.98], [2.73, 2.76, 1.51], [5.29, 4.46, 10.54], [0.84, 7.04, 6.02], [6.58, 8.54, 10.02], [3.77, 4.27, 4.42], [1.44, 7.13, 1.46], [3.55, 5.19, 10.62], [8.27, 1.77, 8.57], [10.4, 5.8, 5.4], [10.55, 7.28, 4.42], [0.7, 10.03, 2.92], [3.87, 8.63, 0.63], [4.09, 4.97, 6.02]], "Ni": [[7.41, 8.57, 8.22], [2.5, 0.1, 3.16], [3.62, 3.15, 10.55], [6.94, 4.88, 0.94], [0.42, 1.27, 6.67], [9.18, 0.8, 5.32], [8.63, 7.06, 3.69], [3.4, 7.07, 1.85], [0.41, 0.97, 4.08], [10.38, 2.98, 8.51], [6.42, 0.84, 2.44], [7.73, 3.0, 2.51], [3.4, 2.9, 5.87], [2.05, 9.16, 1.37], [1.67, 8.94, 6.23], [0.74, 7.23, 8.13], [5.65, 6.17, 6.56], [6.75, 5.29, 3.45], [3.42, 2.6, 8.25], [8.09, 3.28, 9.96], [5.91, 2.57, 0.47], [8.25, 3.51, 7.45], [4.13, 1.72, 2.21], [0.52, 9.11, 9.72], [10.44, 5.22, 7.33]], "P": [[5.39, 7.58, 8.27], [5.68, 2.85, 3.3], [8.06, 8.97, 2.57], [7.51, 9.47, 6.2], [7.34, 0.43, 4.33], [8.75, 5.96, 1.68], [6.72, 7.03, 4.89], [0.15, 10.15, 0.87], [4.5, 1.2, 9.76], [3.75, 8.68, 5.23], [9.54, 7.96, 8.81], [0.73, 0.28, 8.56], [1.06, 2.8, 10.18], [2.33, 1.08, 5.12], [2.27, 8.93, 8.37], [7.05, 5.24, 8.01], [10.19, 3.0, 3.13], [9.53, 4.89, 9.32], [7.86, 3.53, 4.65], [4.46, 10.34, 2.55], [1.49, 3.24, 7.12], [5.62, 6.79, 2.25], [7.77, 1.56, 0.81], [10.6, 9.99, 5.67], [2.39, 5.61, 3.19]], "W": [[9.69, 1.07, 10.29], [2.53, 7.19, 10.11], [2.18, 0.65, 10.36], [2.96, 0.35, 7.34], [10.33, 8.19, 2.26], [1.76, 4.83, 9.01], [1.82, 5.06, 5.56], [4.87, 1.0, 4.75], [9.21, 10.46, 8.0], [5.88, 3.57, 6.03], [8.19, 5.5, 5.85], [6.01, 9.19, 4.09], [9.56, 7.96, 6.36], [0.73, 1.68, 1.6], [7.89, 6.57, 10.0], [9.79, 3.85, 0.91], [5.28, 10.03, 6.97], [0.05, 5.44, 3.17], [3.13, 6.93, 6.91], [4.39, 5.15, 8.53], [6.02, 9.08, 1.27], [4.43, 9.48, 9.51], [4.35, 6.46, 4.32], [9.16, 0.35, 2.43], [2.02, 3.08, 3.56], [10.6, 6.52, 0.09], [8.65, 9.26, 0.0], [1.78, 7.97, 3.8], [5.96, 2.93, 8.61], [7.06, 1.17, 6.75], [5.17, 6.78, 10.67], [10.21, 3.44, 5.44], [1.72, 4.67, 1.01], [4.38, 4.45, 2.09], [6.83, 0.22, 9.56]]}}, "density": {"method": "The volume that VASP's r²SCAN gave after the learned potential's quench.", "known_error": "Against 31 measured amorphous metals it was 3% high on average, and its root-mean-square error in a change was 9%.", "g_per_cm3": 11.8}, "resistivity": {"method": "Calculated by the Kubo–Greenwood formula, in r²SCAN without spin, by our plane-wave PAW DFT code, at 500 eV on a shifted 3×3×3 mesh. The formula's delta function is broadened to a half-width of 0.1 eV at 1/e of its height. The conductivity is averaged over the axes. The structure is VASP's relaxed one, with no thermal motion, so the temperature enters only by the Fermi function. Spin–orbit coupling, localisation beyond the cell, and a real sample's impurities, voids and surfaces are left out.", "known_error": "It narrowly missed our bar on 93 measured amorphous metals with under 40% of Mn, Fe and Co. It was about 10% low on average, and the root-mean-square error of the logarithm was 26% (32% among films), against 53% for one constant. By a split made afterwards, the 71 that are based on transition metals give 21% against 28%, with 83% of clearly different pairs in the right order, where our bar is 85%. All ten that measure over 300 µΩ cm came out at 0.4 to 0.7 of that. Only one of the 93 held nitrogen, and none was a boride or phosphide of an early transition metal.", "cautions": ["Some of these results are doubtful; see the notes after them."], "at_300_k_microohm_cm": 219.0, "at_other_broadenings_microohm_cm": {"0.05 eV": 239.0, "0.2 eV": 207.0, "0.4 eV": 197.0}, "notes_on_the_results": {"cautions": ["In this cell, the program found no broadening at which the conductivity is level at 300 K.", "The ten checked alloys that were calculated at over 200 µΩ cm came out at 0.5 to 1.4 of their measured values, and mostly too low."]}}, "density_of_states": {"method": "Our sums over the same levels, in r²SCAN without spin, by our plane-wave PAW DFT code, each broadened by exp(−x²/s²) with s = 0.15 eV, and counting both spins.", "known_error": "It wasn't checked against measurements. A measured Sommerfeld coefficient is larger than the bare one, by the electrons' coupling to vibrations and spins.", "at_the_fermi_level_per_ev_and_atom": 0.44}, "run_times": ["r²SCAN ground state and Kubo–Greenwood sums in our DFT code (100 atoms): 149 s on 16 vCPUs (AMD EPYC)."]}